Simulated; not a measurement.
{"formula": "Cu2HgSiTe2Se2", "space_group": "C2", "property": "point defect", "of": {"defect": "N on Te's site"}, "method": {"name": "r²SCAN+rVV10 supercell at one k-point, searched from several starting structures in PBEsol, corrected for its size, and set against HSE06's band edges", "program": "VASP 6.6.1, with our DFT code for the band edges and the permittivity, and pydefect 0.10.1 for the correction", "known_error": "Twenty-four acceptors' levels were 0.26 eV from measured ones on average, and mostly too deep; formation energies were 0.5 eV off for Schottky and Frenkel pairs, nearly all in halides, and a like calculation of neutral oxygen vacancies was 0.8 eV off."}, "notes": ["Charges from +1 to −1 were calculated, in a supercell of 48 atoms whose images lie 11.0 Å apart. There, at one mean-value k-point, away from Γ, VASP relaxed eight defect structures with PBEsol, and then, with r²SCAN+rVV10, the best at each charge that the defect held. A relaxation stops, often at its first step in the second functional, once it is predicted to gain under 4 meV more in the first or 8 meV in the second, and that gain is counted. One that runs out of steps may have up to 50 meV left. The size correction (after Kumagai and Oba) uses a static permittivity of 12.4 to 15.8 by axis, from our DFT code's perturbation theory with r²SCAN. That functional gives this crystal a direct gap of only 0.25 eV, so the permittivity is a rough one, from a coarse k-mesh that avoids the points of high symmetry.", "N₂ is taken as no richer than at 1000 K and 1 bar, and all else is at 0 K.", "Only the nearest neighbours are listed, so longer bonds may be left out.", "The remaining notes are on the crystal's structure and ground state.", "r²SCAN+rVV10 puts Cu's and Ag's filled d levels too high, so such a compound's gap is typically 0.6 to 1.1 eV too narrow, and can close."], "caution": "Some of these results are doubtful; see the notes after them.", "structure": {"cell": {"a": 12.661, "b": 5.932, "c": 5.909, "beta": 116.7}, "sites": [["Cu", "4c", 0.2499, 0, 0.2774], ["Hg", "2a", 0, 0.507, 0], ["Si", "2b", 0, 0.0332, 0.5], ["Te", "4c", 0.1391, 0.7859, 0.8607], ["Se", "4c", 0.1297, 0.2366, 0.4011]], "relaxed_in": "r²SCAN+rVV10", "starting_structure": "a calculated one from the Open Quantum Materials Database"}, "values": {"host_band_gap_eV": 0.84, "stable_charges": [0, -1], "transition_levels": [{"charges": "0/-1", "above_valence_band_eV": 0.02, "below_conduction_band_eV": 0.81, "kind": "shallow acceptor"}], "formation_energy_with_fermi_level_at_valence_band_top_eV": {"0": 3.53, "-1": 3.56}, "formation_energy_with_fermi_level_in_mid_gap_eV": 3.14, "growth_for_these_energies": {"favours_the_defect": "most", "chemical_potentials_from_elements_at_0_K_eV": {"N": -2.11, "Te": -0.14}, "in_equilibrium_with": ["the phases into which the crystal would decompose, in its place", "solid Cu₄Si from our own calculations", "solid Cu₇Te₄ from OQMD", "solid SiSe₂ (structure by analogy)", "solid Cu₅Si₂Se₇ (structure by analogy)", "solid Si₃N₄ from the Materials Project"]}}, "ground_state": {"method": "r²SCAN+rVV10", "program": "our DFT code", "energy_above_hull_meV_per_atom": 31, "magnetic_order": "none"}, "notes_on_the_results": {"notes": ["Aligned by the mean electrostatic potential, HSE06's valence-band top lies 0.46 eV below r²SCAN+rVV10's, and its conduction-band bottom 0.14 eV above r²SCAN+rVV10's, whose gap is 0.23 eV with the supercell's settings. These values leave out spin–orbit coupling, which narrows the ground state's gap by 0.06 eV. Unless it is said below, a deep level stays put while those edges move, so its depth changes by that edge's shift.", "The level (0/−1) is shallow: no deeper state of its hole was found by a search that began in PBEsol, and a hydrogen-like model with a calculated band mass of 0.32 free-electron masses binds it by roughly 0.021 eV.", "At a charge of −1, it has 1 Si at 1.70 Å, 2 Cu at 1.93 to 1.96 Å and 1 Hg at 2.38 Å, where Te had 1 Si at 2.53 Å, 2 Cu at 2.56 Å and 1 Hg at 2.80 Å, and lies 0.4 Å off the site, and 2 Cu atoms have moved 0.7 to 1.0 Å towards the defect's site.", "These energies put the crystal 31 meV per atom above its competing phases of other formulas, so it is taken as level with them, which narrows the chemical potentials' range or fixes them."]}, "run_times": {"this_property": ["Our DFT code, r²SCAN single point, 2 runs (8 atoms): 9 s (48 k-points) and 23 s (200 k-points) on 4 vCPUs (AMD EPYC).", "Our DFT code, r²SCAN single point with band energies (8 atoms, 135 k-points, bands at 172 k-points): 20 s on 16 vCPUs (AMD EPYC).", "Our DFT code, r²SCAN single point with band energies (8 atoms, 135 k-points, bands at 5 k-points): 14 s on 4 vCPUs (AMD EPYC).", "Our DFT code, HSE06 single point with band energies, 2 runs (8 atoms, 75 k-points): 95 s (bands at 1 k-point) and 2.4 min (bands at 5 k-points) on 16 vCPUs (AMD EPYC).", "Our DFT code, HSE06 single point (8 atoms, 75 k-points): 59 s on 16 vCPUs (AMD EPYC).", "Our DFT code, r²SCAN single point with band energies (8 atoms, 5×5×5 k-mesh, bands at 4 k-points): 13 s on 4 vCPUs (AMD EPYC 9R45).", "Our DFT code, r²SCAN DFPT permittivity and Born charges with their ground state (8 atoms, 50 k-points): 7.2 min on 4 vCPUs (AMD EPYC 9R45).", "Our DFT code, r²SCAN DFPT Γ-point phonons with their ground state (8 atoms, 50 k-points): 57 min on 4 vCPUs (Intel Xeon 6975P-C).", "pydefect, finite-size charge corrections, 7 runs: 1 to 2 s each on 4 vCPUs (AMD EPYC), summing to 10 s.", "Its runs, timed or not, include those on the perfect crystal, and any on an element, but not those behind its hull of competing phases."]}}